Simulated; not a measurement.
{"series": "A molecule breaks one of a surface atom's bonds (the etchant: H₂O; the proton's relay: none; the surface: Ge(111), with one H on each top Ge atom; the site: 1; the atom's end groups at first: (OH); the kind of bond: one to the solid; the earlier steps' gas: H₂O)", "what_changes": "the number of earlier steps on that atom", "about": "These values are gathered from the members' own records, and the series may have further members that aren't given here. A pair of members is compared in the methods that have both. The methods disagree on it if two put it in opposite orders, each by more than any stated margin, and it's otherwise too close to tell if one is within that margin. Signs are counted likewise. A percentage is null where the mean size is within the margin. Agreement between methods doesn't show that they're right.", "quantities": [{"quantity": "the barrier from the lowest earlier minimum on the surface to the saddle, in eV", "methods_and_checks": ["Plane-wave PAW DFT on slabs in VASP 6.6.1, with no zero-point terms. A learned potential proposed the structures, r²SCAN+rVV10 converged them, and any other method is a single point on those. Where 17 saddles from the same search were set against experiments, mostly for small molecules on silicon and metals, r²SCAN+rVV10's energy from the gas was off by 0.38 eV on average (70% of their mean size), and too low in 16. Against seven measured activation energies of eliminations from silanes, halodisilanes and germanes in the gas, r²SCAN+rVV10 with zero-point terms was off by 0.18 eV on average (8%), and missed our mark on the changes between like reactions (0.28 eV off, or about 100% of their mean size). On those molecules ωB97M-V (7%) and CCSD(T) (5%) met our marks. The highest step of one atom's removal didn't predict the measured activation energies of eight whole etches of Si and SiO₂, and missed our mark. Three of those, all by halogens or their atoms, had a stage for which no path to a stable product was found, and the other five were off by 0.8 eV on average (about 80%). These checks, and any counts of repeated searches, are from calculations in our DFT code, another code. The quickest 26 of 28 steps that were searched afresh in both codes had the same sort of outcome, though in one a search found only a part of the path. Their r²SCAN+rVV10 barriers and other energies differed by a mean 0.018 eV (under 2%), and by at most 0.05 eV but for two reaction energies (0.13 and 0.28 eV), whose searches probably found different products. The other 2 weren't compared. RPBE has no dispersion term, so can put a state that dispersion binds, as it does a large adsorbed molecule, far too high. The methods' agreement is therefore also counted without it. A value “on a cluster” is a hybrid's on the slab, corrected to the named method on a cluster that is cut from it, and so isn't independent of that hybrid's."], "members": [{"member": "0, (*Ge)₃Ge(OH), bond to *Ge (a back bond)", "r²SCAN+rVV10": 2.07, "HSE06-D3(BJ)": 2.26, "rev-vdW-DF2": 2.08, "RPBE": 2.34, "ωB97M-V on a cluster": 2.26}, {"member": "1, (*Ge)₂Ge(OH)₂, bond to *Ge (a back bond)", "r²SCAN+rVV10": 1.56, "HSE06-D3(BJ)": 1.71, "rev-vdW-DF2": 1.54, "RPBE": 1.72, "ωB97M-V on a cluster": 1.72}, {"member": "2, (*Ge)Ge(OH)₃, bond to *Ge (a back bond)", "note": "Earlier steps left its group in a pit, and the value includes the relief of any strain there.", "r²SCAN+rVV10": 1.61, "HSE06-D3(BJ)": 1.63, "rev-vdW-DF2": 1.53, "RPBE": 1.51, "ωB97M-V on a cluster": 1.72}], "agreement": {"margin": 0.03, "all methods but RPBE and ωB97M-V on a cluster": {"on_each_member's_sign": {"agree": 3, "disagree": 0}, "on_each_pair's_order": {"agree": 2, "disagree": 1}}, "all methods": {"on_each_member's_sign": {"agree": 3, "disagree": 0}, "on_each_pair's_order": {"agree": 2, "disagree": 1}}, "HSE06-D3(BJ) against r²SCAN+rVV10": {"on_each_member's_sign": {"agree": 3, "disagree": 0}, "on_each_pair's_order": {"agree": 2, "disagree": 1}, "mean_difference": 0.12, "mean_absolute_difference_as_percent_of_the_mean_size": 6.9, "mean_absolute_difference_in_changes_between_members_as_percent_of_their_mean_size": 33.3}, "rev-vdW-DF2 against r²SCAN+rVV10": {"on_each_member's_sign": {"agree": 3, "disagree": 0}, "on_each_pair's_order": {"agree": 2, "disagree": 0, "too_close_to_tell": 1}, "mean_difference": -0.03, "mean_absolute_difference_as_percent_of_the_mean_size": 2.1, "mean_absolute_difference_in_changes_between_members_as_percent_of_their_mean_size": 17.6}, "RPBE against r²SCAN+rVV10": {"on_each_member's_sign": {"agree": 3, "disagree": 0}, "on_each_pair's_order": {"agree": 2, "disagree": 1}, "mean_difference": 0.11, "mean_absolute_difference_as_percent_of_the_mean_size": 10.1, "mean_absolute_difference_in_changes_between_members_as_percent_of_their_mean_size": 72.5}, "ωB97M-V on a cluster against r²SCAN+rVV10": {"on_each_member's_sign": {"agree": 3, "disagree": 0}, "on_each_pair's_order": {"agree": 2, "disagree": 0, "too_close_to_tell": 1}, "mean_difference": 0.153, "mean_absolute_difference_as_percent_of_the_mean_size": 8.8, "mean_absolute_difference_in_changes_between_members_as_percent_of_their_mean_size": 15.7}}}, {"quantity": "the largest rise on the whole way from the reactants to the products, any desorption included, in eV", "methods_and_checks": ["Plane-wave PAW DFT on slabs in VASP 6.6.1, with no zero-point terms. A learned potential proposed the structures, r²SCAN+rVV10 converged them, and any other method is a single point on those. Where 17 saddles from the same search were set against experiments, mostly for small molecules on silicon and metals, r²SCAN+rVV10's energy from the gas was off by 0.38 eV on average (70% of their mean size), and too low in 16. Against seven measured activation energies of eliminations from silanes, halodisilanes and germanes in the gas, r²SCAN+rVV10 with zero-point terms was off by 0.18 eV on average (8%), and missed our mark on the changes between like reactions (0.28 eV off, or about 100% of their mean size). On those molecules ωB97M-V (7%) and CCSD(T) (5%) met our marks. The highest step of one atom's removal didn't predict the measured activation energies of eight whole etches of Si and SiO₂, and missed our mark. Three of those, all by halogens or their atoms, had a stage for which no path to a stable product was found, and the other five were off by 0.8 eV on average (about 80%). These checks, and any counts of repeated searches, are from calculations in our DFT code, another code. The quickest 26 of 28 steps that were searched afresh in both codes had the same sort of outcome, though in one a search found only a part of the path. Their r²SCAN+rVV10 barriers and other energies differed by a mean 0.018 eV (under 2%), and by at most 0.05 eV but for two reaction energies (0.13 and 0.28 eV), whose searches probably found different products. The other 2 weren't compared. RPBE has no dispersion term, so can put a state that dispersion binds, as it does a large adsorbed molecule, far too high. The methods' agreement is therefore also counted without it. A value “on a cluster” is a hybrid's on the slab, corrected to the named method on a cluster that is cut from it, and so isn't independent of that hybrid's."], "members": [{"member": "0, (*Ge)₃Ge(OH), bond to *Ge (a back bond)", "r²SCAN+rVV10": 2.07, "HSE06-D3(BJ)": 2.26, "rev-vdW-DF2": 2.08, "RPBE": 2.34, "ωB97M-V on a cluster": 2.26}, {"member": "1, (*Ge)₂Ge(OH)₂, bond to *Ge (a back bond)", "r²SCAN+rVV10": 1.56, "HSE06-D3(BJ)": 1.71, "rev-vdW-DF2": 1.54, "RPBE": 1.72, "ωB97M-V on a cluster": 1.72}, {"member": "2, (*Ge)Ge(OH)₃, bond to *Ge (a back bond)", "note": "Earlier steps left its group in a pit, and the value includes the relief of any strain there.", "r²SCAN+rVV10": 1.61, "HSE06-D3(BJ)": 1.63, "rev-vdW-DF2": 1.53, "RPBE": 1.51, "ωB97M-V on a cluster": 1.72}], "agreement": {"margin": 0.03, "all methods but RPBE and ωB97M-V on a cluster": {"on_each_member's_sign": {"agree": 3, "disagree": 0}, "on_each_pair's_order": {"agree": 2, "disagree": 1}}, "all methods": {"on_each_member's_sign": {"agree": 3, "disagree": 0}, "on_each_pair's_order": {"agree": 2, "disagree": 1}}, "HSE06-D3(BJ) against r²SCAN+rVV10": {"on_each_member's_sign": {"agree": 3, "disagree": 0}, "on_each_pair's_order": {"agree": 2, "disagree": 1}, "mean_difference": 0.12, "mean_absolute_difference_as_percent_of_the_mean_size": 6.9, "mean_absolute_difference_in_changes_between_members_as_percent_of_their_mean_size": 33.3}, "rev-vdW-DF2 against r²SCAN+rVV10": {"on_each_member's_sign": {"agree": 3, "disagree": 0}, "on_each_pair's_order": {"agree": 2, "disagree": 0, "too_close_to_tell": 1}, "mean_difference": -0.03, "mean_absolute_difference_as_percent_of_the_mean_size": 2.1, "mean_absolute_difference_in_changes_between_members_as_percent_of_their_mean_size": 17.6}, "RPBE against r²SCAN+rVV10": {"on_each_member's_sign": {"agree": 3, "disagree": 0}, "on_each_pair's_order": {"agree": 2, "disagree": 1}, "mean_difference": 0.11, "mean_absolute_difference_as_percent_of_the_mean_size": 10.1, "mean_absolute_difference_in_changes_between_members_as_percent_of_their_mean_size": 72.5}, "ωB97M-V on a cluster against r²SCAN+rVV10": {"on_each_member's_sign": {"agree": 3, "disagree": 0}, "on_each_pair's_order": {"agree": 2, "disagree": 0, "too_close_to_tell": 1}, "mean_difference": 0.153, "mean_absolute_difference_as_percent_of_the_mean_size": 8.8, "mean_absolute_difference_in_changes_between_members_as_percent_of_their_mean_size": 15.7}}}, {"quantity": "the saddle's energy from the gas, in eV", "methods_and_checks": ["Plane-wave PAW DFT on slabs in VASP 6.6.1, with no zero-point terms. A learned potential proposed the structures, r²SCAN+rVV10 converged them, and any other method is a single point on those. Where 17 saddles from the same search were set against experiments, mostly for small molecules on silicon and metals, r²SCAN+rVV10's energy from the gas was off by 0.38 eV on average (70% of their mean size), and too low in 16. Against seven measured activation energies of eliminations from silanes, halodisilanes and germanes in the gas, r²SCAN+rVV10 with zero-point terms was off by 0.18 eV on average (8%), and missed our mark on the changes between like reactions (0.28 eV off, or about 100% of their mean size). On those molecules ωB97M-V (7%) and CCSD(T) (5%) met our marks. The highest step of one atom's removal didn't predict the measured activation energies of eight whole etches of Si and SiO₂, and missed our mark. Three of those, all by halogens or their atoms, had a stage for which no path to a stable product was found, and the other five were off by 0.8 eV on average (about 80%). These checks, and any counts of repeated searches, are from calculations in our DFT code, another code. The quickest 26 of 28 steps that were searched afresh in both codes had the same sort of outcome, though in one a search found only a part of the path. Their r²SCAN+rVV10 barriers and other energies differed by a mean 0.018 eV (under 2%), and by at most 0.05 eV but for two reaction energies (0.13 and 0.28 eV), whose searches probably found different products. The other 2 weren't compared. RPBE has no dispersion term, so can put a state that dispersion binds, as it does a large adsorbed molecule, far too high. The methods' agreement is therefore also counted without it. A value “on a cluster” is a hybrid's on the slab, corrected to the named method on a cluster that is cut from it, and so isn't independent of that hybrid's."], "members": [{"member": "0, (*Ge)₃Ge(OH), bond to *Ge (a back bond)", "r²SCAN+rVV10": 1.67, "HSE06-D3(BJ)": 1.87, "rev-vdW-DF2": 1.7, "RPBE": 2.25, "ωB97M-V on a cluster": 1.92}, {"member": "1, (*Ge)₂Ge(OH)₂, bond to *Ge (a back bond)", "r²SCAN+rVV10": 1.07, "HSE06-D3(BJ)": 1.24, "rev-vdW-DF2": 1.07, "RPBE": 1.48, "ωB97M-V on a cluster": 1.27}, {"member": "2, (*Ge)Ge(OH)₃, bond to *Ge (a back bond)", "note": "Earlier steps left its group in a pit, and the value includes the relief of any strain there.", "r²SCAN+rVV10": 1.11, "HSE06-D3(BJ)": 1.16, "rev-vdW-DF2": 1.07, "RPBE": 1.32, "ωB97M-V on a cluster": 1.27}], "agreement": {"margin": 0.03, "all methods but RPBE and ωB97M-V on a cluster": {"on_each_member's_sign": {"agree": 3, "disagree": 0}, "on_each_pair's_order": {"agree": 2, "disagree": 1}}, "all methods": {"on_each_member's_sign": {"agree": 3, "disagree": 0}, "on_each_pair's_order": {"agree": 2, "disagree": 1}}, "HSE06-D3(BJ) against r²SCAN+rVV10": {"on_each_member's_sign": {"agree": 3, "disagree": 0}, "on_each_pair's_order": {"agree": 2, "disagree": 1}, "mean_difference": 0.14, "mean_absolute_difference_as_percent_of_the_mean_size": 10.9, "mean_absolute_difference_in_changes_between_members_as_percent_of_their_mean_size": 25.0}, "rev-vdW-DF2 against r²SCAN+rVV10": {"on_each_member's_sign": {"agree": 3, "disagree": 0}, "on_each_pair's_order": {"agree": 2, "disagree": 0, "too_close_to_tell": 1}, "mean_difference": -0.00333, "mean_absolute_difference_as_percent_of_the_mean_size": 1.8, "mean_absolute_difference_in_changes_between_members_as_percent_of_their_mean_size": 11.7}, "RPBE against r²SCAN+rVV10": {"on_each_member's_sign": {"agree": 3, "disagree": 0}, "on_each_pair's_order": {"agree": 2, "disagree": 1}, "mean_difference": 0.4, "mean_absolute_difference_as_percent_of_the_mean_size": 31.2, "mean_absolute_difference_in_changes_between_members_as_percent_of_their_mean_size": 61.7}, "ωB97M-V on a cluster against r²SCAN+rVV10": {"on_each_member's_sign": {"agree": 3, "disagree": 0}, "on_each_pair's_order": {"agree": 2, "disagree": 0, "too_close_to_tell": 1}, "mean_difference": 0.203, "mean_absolute_difference_as_percent_of_the_mean_size": 15.8, "mean_absolute_difference_in_changes_between_members_as_percent_of_their_mean_size": 15.0}}}, {"quantity": "the adsorption energy, in eV", "methods_and_checks": ["Plane-wave PAW DFT on slabs in VASP 6.6.1, with no zero-point terms. A learned potential proposed the structures, r²SCAN+rVV10 converged them, and any other method is a single point on those. Where 17 saddles from the same search were set against experiments, mostly for small molecules on silicon and metals, r²SCAN+rVV10's energy from the gas was off by 0.38 eV on average (70% of their mean size), and too low in 16. Against seven measured activation energies of eliminations from silanes, halodisilanes and germanes in the gas, r²SCAN+rVV10 with zero-point terms was off by 0.18 eV on average (8%), and missed our mark on the changes between like reactions (0.28 eV off, or about 100% of their mean size). On those molecules ωB97M-V (7%) and CCSD(T) (5%) met our marks. The highest step of one atom's removal didn't predict the measured activation energies of eight whole etches of Si and SiO₂, and missed our mark. Three of those, all by halogens or their atoms, had a stage for which no path to a stable product was found, and the other five were off by 0.8 eV on average (about 80%). These checks, and any counts of repeated searches, are from calculations in our DFT code, another code. The quickest 26 of 28 steps that were searched afresh in both codes had the same sort of outcome, though in one a search found only a part of the path. Their r²SCAN+rVV10 barriers and other energies differed by a mean 0.018 eV (under 2%), and by at most 0.05 eV but for two reaction energies (0.13 and 0.28 eV), whose searches probably found different products. The other 2 weren't compared. RPBE has no dispersion term, so can put a state that dispersion binds, as it does a large adsorbed molecule, far too high. The methods' agreement is therefore also counted without it. A value “on a cluster” is a hybrid's on the slab, corrected to the named method on a cluster that is cut from it, and so isn't independent of that hybrid's."], "members": [{"member": "0, (*Ge)₃Ge(OH), bond to *Ge (a back bond)", "r²SCAN+rVV10": -0.4, "HSE06-D3(BJ)": -0.39, "rev-vdW-DF2": -0.38, "RPBE": -0.1, "ωB97M-V on a cluster": -0.34}, {"member": "1, (*Ge)₂Ge(OH)₂, bond to *Ge (a back bond)", "r²SCAN+rVV10": -0.49, "HSE06-D3(BJ)": -0.46, "rev-vdW-DF2": -0.47, "RPBE": -0.24, "ωB97M-V on a cluster": -0.44}, {"member": "2, (*Ge)Ge(OH)₃, bond to *Ge (a back bond)", "note": "Earlier steps left its group in a pit, and the value includes the relief of any strain there.", "r²SCAN+rVV10": -0.51, "HSE06-D3(BJ)": -0.47, "rev-vdW-DF2": -0.46, "RPBE": -0.19, "ωB97M-V on a cluster": -0.45}], "agreement": {"margin": 0.03, "all methods but RPBE and ωB97M-V on a cluster": {"on_each_member's_sign": {"agree": 3, "disagree": 0}, "on_each_pair's_order": {"agree": 2, "disagree": 0, "too_close_to_tell": 1}}, "all methods": {"on_each_member's_sign": {"agree": 3, "disagree": 0}, "on_each_pair's_order": {"agree": 2, "disagree": 0, "too_close_to_tell": 1}}, "HSE06-D3(BJ) against r²SCAN+rVV10": {"on_each_member's_sign": {"agree": 3, "disagree": 0}, "on_each_pair's_order": {"agree": 2, "disagree": 0, "too_close_to_tell": 1}, "mean_difference": 0.0267, "mean_absolute_difference_as_percent_of_the_mean_size": 5.7, "mean_absolute_difference_in_changes_between_members_as_percent_of_their_mean_size": 27.3}, "rev-vdW-DF2 against r²SCAN+rVV10": {"on_each_member's_sign": {"agree": 3, "disagree": 0}, "on_each_pair's_order": {"agree": 2, "disagree": 0, "too_close_to_tell": 1}, "mean_difference": 0.03, "mean_absolute_difference_as_percent_of_the_mean_size": 6.4, "mean_absolute_difference_in_changes_between_members_as_percent_of_their_mean_size": 27.3}, "RPBE against r²SCAN+rVV10": {"on_each_member's_sign": {"agree": 3, "disagree": 0}, "on_each_pair's_order": {"agree": 2, "disagree": 0, "too_close_to_tell": 1}, "mean_difference": 0.29, "mean_absolute_difference_as_percent_of_the_mean_size": 62.1, "mean_absolute_difference_in_changes_between_members_as_percent_of_their_mean_size": 63.6}, "ωB97M-V on a cluster against r²SCAN+rVV10": {"on_each_member's_sign": {"agree": 3, "disagree": 0}, "on_each_pair's_order": {"agree": 2, "disagree": 0, "too_close_to_tell": 1}, "mean_difference": 0.0567, "mean_absolute_difference_as_percent_of_the_mean_size": 12.1, "mean_absolute_difference_in_changes_between_members_as_percent_of_their_mean_size": 9.1}}}, {"quantity": "the reaction energy, in eV", "methods_and_checks": ["Plane-wave PAW DFT on slabs in VASP 6.6.1, with no zero-point terms. A learned potential proposed the structures, r²SCAN+rVV10 converged them, and any other method is a single point on those. Where 17 saddles from the same search were set against experiments, mostly for small molecules on silicon and metals, r²SCAN+rVV10's energy from the gas was off by 0.38 eV on average (70% of their mean size), and too low in 16. Against seven measured activation energies of eliminations from silanes, halodisilanes and germanes in the gas, r²SCAN+rVV10 with zero-point terms was off by 0.18 eV on average (8%), and missed our mark on the changes between like reactions (0.28 eV off, or about 100% of their mean size). On those molecules ωB97M-V (7%) and CCSD(T) (5%) met our marks. The highest step of one atom's removal didn't predict the measured activation energies of eight whole etches of Si and SiO₂, and missed our mark. Three of those, all by halogens or their atoms, had a stage for which no path to a stable product was found, and the other five were off by 0.8 eV on average (about 80%). These checks, and any counts of repeated searches, are from calculations in our DFT code, another code. The quickest 26 of 28 steps that were searched afresh in both codes had the same sort of outcome, though in one a search found only a part of the path. Their r²SCAN+rVV10 barriers and other energies differed by a mean 0.018 eV (under 2%), and by at most 0.05 eV but for two reaction energies (0.13 and 0.28 eV), whose searches probably found different products. The other 2 weren't compared. RPBE has no dispersion term, so can put a state that dispersion binds, as it does a large adsorbed molecule, far too high. The methods' agreement is therefore also counted without it. A value “on a cluster” is a hybrid's on the slab, corrected to the named method on a cluster that is cut from it, and so isn't independent of that hybrid's."], "members": [{"member": "0, (*Ge)₃Ge(OH), bond to *Ge (a back bond)", "r²SCAN+rVV10": 0.6, "HSE06-D3(BJ)": 0.77, "rev-vdW-DF2": 0.68, "RPBE": 1.17, "ωB97M-V on a cluster": 0.66}, {"member": "1, (*Ge)₂Ge(OH)₂, bond to *Ge (a back bond)", "r²SCAN+rVV10": 0.2, "HSE06-D3(BJ)": 0.31, "rev-vdW-DF2": 0.29, "RPBE": 0.64, "ωB97M-V on a cluster": 0.14}, {"member": "2, (*Ge)Ge(OH)₃, bond to *Ge (a back bond)", "note": "Earlier steps left its group in a pit, and the value includes the relief of any strain there.", "r²SCAN+rVV10": 0.01, "HSE06-D3(BJ)": 0.09, "rev-vdW-DF2": 0.13, "RPBE": -0.58, "ωB97M-V on a cluster": -0.06}], "agreement": {"margin": 0.03, "all methods but RPBE and ωB97M-V on a cluster": {"on_each_member's_sign": {"agree": 2, "disagree": 0, "too_close_to_tell": 1}, "on_each_pair's_order": {"agree": 3, "disagree": 0}}, "all methods": {"on_each_member's_sign": {"agree": 2, "disagree": 1}, "on_each_pair's_order": {"agree": 3, "disagree": 0}}, "HSE06-D3(BJ) against r²SCAN+rVV10": {"on_each_member's_sign": {"agree": 2, "disagree": 0, "too_close_to_tell": 1}, "on_each_pair's_order": {"agree": 3, "disagree": 0}, "mean_difference": 0.12, "mean_absolute_difference_as_percent_of_the_mean_size": 44.4, "mean_absolute_difference_in_changes_between_members_as_percent_of_their_mean_size": 15.3}, "rev-vdW-DF2 against r²SCAN+rVV10": {"on_each_member's_sign": {"agree": 2, "disagree": 0, "too_close_to_tell": 1}, "on_each_pair's_order": {"agree": 3, "disagree": 0}, "mean_difference": 0.0967, "mean_absolute_difference_as_percent_of_the_mean_size": 35.8, "mean_absolute_difference_in_changes_between_members_as_percent_of_their_mean_size": 6.8}, "RPBE against r²SCAN+rVV10": {"on_each_member's_sign": {"agree": 2, "disagree": 0, "too_close_to_tell": 1}, "on_each_pair's_order": {"agree": 3, "disagree": 0}, "mean_difference": 0.14, "mean_absolute_difference_as_percent_of_the_mean_size": 197.5, "mean_absolute_difference_in_changes_between_members_as_percent_of_their_mean_size": 196.6}, "ωB97M-V on a cluster against r²SCAN+rVV10": {"on_each_member's_sign": {"agree": 2, "disagree": 0, "too_close_to_tell": 1}, "on_each_pair's_order": {"agree": 3, "disagree": 0}, "mean_difference": -0.0233, "mean_absolute_difference_as_percent_of_the_mean_size": 23.5, "mean_absolute_difference_in_changes_between_members_as_percent_of_their_mean_size": 22.0}}}]}